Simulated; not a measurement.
{"formula": "Mg3Pt12Al", "space_group": "P4/mmm", "property": "orbital make-up of the electronic states", "method": {"name": "r²SCAN, with Löwdin's projections of the states", "program": "our DFT code", "known_error": "In our tests on 61 crystals, our DFT code and VASP agreed within 0.05 eV on a centre and 1 point on a share nine times in ten, but another choice of orbitals often changes a share by 10 to 60% of itself, and typically moves a centre by 0.1 eV, or by 0.3 for an early metal's d and 0.7 for a metal's p."}, "notes": ["Our DFT code projects the states on free atoms' orbitals, made orthogonal by Löwdin's method, and our own script averages over energy, so counts and shares are approximate.", "A shell's centre is the mean energy of the middle 80% of its filled states, over all its element's atoms, and its marks are the means around their 10% and 90% points. Its count includes its share of the bonds, so a formally empty shell has one too.", "Energies are from the Fermi level, and states are counted down to −12 eV, or −17 for Al 3p. A shell may have gaps between its marks, so its centre is a mean and needn't be a level. Weight in a distant band can pull a mark far out, and the centre too.", "Densities of states are of both spins, and are converged to about 5%, except beside narrow peaks and in dips. Those at the Fermi level are averaged over about 0.1 eV, so beside a steep edge they take in its tail.", "The rest of the states lies in shells that aren't named, such as most elements' outer s, or in no orbital, as between the atoms. Most metals' empty p shells aren't projected on, so their neighbours' counts and shares take in part of that weight.", "These states are calculated without spin–orbit coupling, which would split Pt 5d."], "values": {"filled_shells": {"Pt 5d": {"electrons_per_atom": 9.0, "centre_eV": -3.39, "lower_mark_eV": -5.8, "upper_mark_eV": -1.1}, "Al 3p": {"electrons_per_atom": 2.1, "centre_eV": -5.03, "lower_mark_eV": -7.9, "upper_mark_eV": -1.4}}, "states_at_the_fermi_level_per_eV_per_atom": 0.82, "mean_states_per_eV_per_atom_in_ranges_from_the_fermi_level": {"−1.5 to 0 eV": 0.82, "−0.3 to 0 eV": 0.78, "0 to 0.3 eV": 0.76, "0 to 1.5 eV": 0.32}, "shares_at_the_fermi_level_percent": {"Pt 5d": 79, "Al 3p": 1, "the rest": 20}, "states_at_the_fermi_level_per_eV_per_atom_of_its_element": {"Pt 5d": 0.86, "Al 3p": 0.12}}, "structure": {"cell": {"a": 3.919, "c": 15.668}, "sites": [["Mg", "1a", 0, 0, 0], ["Mg", "2g", 0, 0, 0.2515], ["Pt", "1c", 0.5, 0.5, 0], ["Pt", "1d", 0.5, 0.5, 0.5], ["Pt", "2h", 0.5, 0.5, 0.2518], ["Pt", "4i", 0, 0.5, 0.1257], ["Pt", "4i", 0, 0.5, 0.3783], ["Al", "1b", 0, 0, 0.5]], "relaxed_in": "r²SCAN", "starting_structure": "a calculated one from the Alexandria database"}, "ground_state": {"method": "r²SCAN", "program": "our DFT code", "energy_above_hull_meV_per_atom": 4, "magnetic_order": "none"}, "notes_on_the_results": {"notes": ["Within 1.5 eV of the Fermi level the density of states, per eV and atom and averaged over about 0.1 eV, is highest (1.64) at the lower end of that range. Within 1.5 eV of the Fermi level it is lowest (0.089) at +1.40 eV."]}, "run_times": {"this_property": ["Our DFT code, r²SCAN single point with density of states (16 atoms, 243 k-points, 1,445-point k-mesh for the density of states): 28 s on 16 vCPUs (AMD EPYC)."]}}